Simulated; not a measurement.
{"formula": "Ag5Br4F2", "space_group": "C2/m", "property": "electric field gradients and quadrupole couplings", "method": {"name": "r²SCAN+rVV10", "program": "dft", "known_error": "In our tests on 74 crystals, 83 quadrupole couplings of various elements lay typically 10% from the measured ones, and within 25% four times in five, though small ones can be far off."}, "notes": ["The gradients are for atoms at rest. Vzz is the tensor's principal value of largest size. A coupling is the size of eQVzz/h, for the isotope's tabulated quadrupole moment Q (Stone, IAEA, INDC(NDS)-0833, 2021). A site's number counts its element's sites in the structure's order."], "caution": "Some of these results are doubtful; see the notes after them.", "structure": {"cell": {"a": 11.359, "b": 6.729, "c": 6.57, "beta": 93.8}, "sites": [["Ag", "2a", 0, 0, 0], ["Ag", "8j", 0.125, 0.2707, 0.5402], ["Br", "4i", 0.2088, 0, 0.2365], ["Br", "4i", 0.5579, 0, 0.2283], ["F", "4i", 0.1005, 0, 0.7314]], "relaxed_in": "r²SCAN+rVV10", "starting_structure": "a calculated one from the Alexandria database"}, "values": {"sites": {"Ag1": {"Vzz_1e21_V_per_m2": -9.08, "asymmetry": 0.77}, "Ag2": {"Vzz_1e21_V_per_m2": -4.98, "asymmetry": 0.97}, "Br1": {"Vzz_1e21_V_per_m2": 21.0, "asymmetry": 0.26, "Vzz_axis": "towards a neighbouring Ag", "isotope": "79Br", "quadrupole_coupling_size_MHz": 156, "highest_NQR_line_MHz": 79.1}, "Br2": {"Vzz_1e21_V_per_m2": 26.0, "asymmetry": 0.59, "Vzz_axis": "at 36° to its shortest bond (to Ag)", "isotope": "79Br", "quadrupole_coupling_size_MHz": 194, "highest_NQR_line_MHz": 103}, "F": {"Vzz_1e21_V_per_m2": -8.82, "asymmetry": 0.52}}}, "ground_state": {"method": "r²SCAN+rVV10", "program": "dft", "energy_above_hull_meV_per_atom": 74, "magnetic_order": "none"}, "notes_on_the_results": {"notes": ["By Löwdin's projections, Br1's p orbital along the axis of Vzz holds 1.73 electrons, and the two across it 1.87 each on average; Br2's p orbital along the axis of Vzz holds 1.67 electrons, and the two across it 1.88 each on average. These counts move charge from anions to cations, so they compare only between sites with like neighbours, and to about 0.03 electron. In our tests such counts followed large changes of a gradient, but not always those of about 10%.", "At Ag1, Ag2 and F, a coarser mesh of k-points may change the gradient by up to a quarter, or by 0.04 × 10²¹ V/m² where it is small.", "Where the asymmetry is near 1, Vzz's sign and axis say little.", "The remaining notes are on the crystal's structure and ground state.", "The crystal's relaxation moved far from the starting structure.", "By the formula's charges, there are holes on its Ag or its anions, which r²SCAN+rVV10 may spread too far. So the real crystal may have moments or a gap, as most other salts with such holes do in our calculations."]}, "run_times": {"this_property": ["r²SCAN+rVV10 single point with electric field gradients, 2 runs (11 atoms): 17 s (384 k-points) and 27 s (800 k-points) on 16 vCPUs (Intel Xeon).", "r²SCAN+rVV10 single point (11 atoms, 384 k-points): 35 s on 16 vCPUs (Intel Xeon).", "Together these used 21 vCPU-minutes."]}}